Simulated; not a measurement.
{"formula": "TbCuSi", "space_group": "P6_3/mmc", "property": "orbital make-up of the electronic states", "method": {"name": "r²SCAN, with Löwdin's projections of the states", "program": "our DFT code", "known_error": "In our tests on 61 crystals, our DFT code and VASP agreed within 0.05 eV on a centre and 1 point on a share nine times in ten, but another choice of orbitals often changes a share by 10 to 60% of itself, and typically moves a centre by 0.1 eV, or by 0.3 for an early metal's d and 0.7 for a metal's p."}, "notes": ["Our DFT code projects the states on free atoms' orbitals, made orthogonal by Löwdin's method, and our own script averages over energy, so counts and shares are approximate.", "A shell's centre is the mean energy of the middle 80% of its filled states, over all its element's atoms, and its marks are the means around their 10% and 90% points. Its count includes its share of the bonds, so a formally empty shell has one too.", "Energies are from the Fermi level, and states are counted down to −12 eV, or −17 for Tb 5d and Si 3p. A shell may have gaps between its marks, so its centre is a mean and needn't be a level. Weight in a distant band can pull a mark far out, and the centre too.", "Densities of states are of both spins, and are converged to about 5%, except beside narrow peaks and in dips. Those at the Fermi level are averaged over about 0.1 eV, so beside a steep edge they take in its tail.", "The rest of the states lies in shells that aren't named, such as most elements' outer s, or in no orbital, as between the atoms. Most metals' empty p shells aren't projected on, so their neighbours' counts and shares take in part of that weight.", "The d shell of Tb is wide enough to take in part of the neighbours' states, so its weight in the filled states and at the Fermi level can be too high.", "The remaining notes are on the crystal's structure and ground state.", "Tb is calculated as trivalent, with its 4f electrons held in the core, so their moment and levels are left out. Its PAW file is pslibrary's, regenerated with an added f projector that was set by agreement with VASP."], "caution": "The crystal's structure or ground state is in some doubt; see the notes after the results.", "structure": {"cell": {"a": 4.114, "c": 7.636}, "sites": [["Tb", "2a", 0, 0, 0], ["Cu", "2c", "1/3", "2/3", 0.25], ["Si", "2d", "1/3", "2/3", 0.75]], "relaxed_in": "r²SCAN", "starting_structure": "a calculated one from the Materials Project"}, "values": {"filled_shells": {"Tb 5d": {"electrons_per_atom": 2.2, "centre_eV": -2.76, "lower_mark_eV": -7.2, "upper_mark_eV": -0.7}, "Cu 3d": {"electrons_per_atom": 9.7, "centre_eV": -3.61, "lower_mark_eV": -4.3, "upper_mark_eV": -2.6}, "Si 3p": {"electrons_per_atom": 3.4, "centre_eV": -2.61, "lower_mark_eV": -5.0, "upper_mark_eV": -0.8}}, "states_at_the_fermi_level_per_eV_per_atom": 0.39, "mean_states_per_eV_per_atom_in_ranges_from_the_fermi_level": {"−1.5 to 0 eV": 0.55, "−0.3 to 0 eV": 0.18, "0 to 0.3 eV": 0.66, "0 to 1.5 eV": 0.42}, "shares_at_the_fermi_level_percent": {"Tb 5d": 65, "Si 3p": 15, "Cu 3d": 7, "the rest": 14}, "states_at_the_fermi_level_per_eV_per_atom_of_its_element": {"Tb 5d": 0.75, "Cu 3d": 0.076, "Si 3p": 0.17}}, "ground_state": {"method": "r²SCAN", "program": "our DFT code", "energy_above_hull_meV_per_atom": 0, "magnetic_order_without_4f_moments": "none"}, "notes_on_the_results": {"notes": ["Within 1.5 eV of the Fermi level the density of states, per eV and atom and averaged over about 0.1 eV, is highest (1.17) at −0.90 eV. It stays above half of that from −1.48 to −0.73 eV. Within 1.5 eV of the Fermi level it is lowest (0.13) at −0.20 eV.", "The remaining notes are on the crystal's structure and ground state.", "Learned potentials relaxed some other structures of this formula and put them higher, and DFT didn't calculate them, so one may still be lower."]}, "run_times": {"this_property": ["Our DFT code, r²SCAN single point with density of states (6 atoms, 500 k-points, 2,916-point k-mesh for the density of states): 24 s on 4 vCPUs (AMD EPYC)."]}}